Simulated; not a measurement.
{"formula": "SbSBr", "space_group": "Pnma", "property": "the gap and the moments in HISS, a hybrid with two range separations", "method": {"name": "a middle-range hybrid, starting from the crystal as relaxed in r²SCAN+rVV10", "program": "dft", "run_in": "HISS", "in_general": "HISS has exact exchange only at middle range (Lucero et al., 2012). Spin–orbit coupling and zero-point motion are left out. Allowing for those, in our tests it usually beat HSE06 in main-group semiconductors above 1.5 eV (tetrahedral ones mostly within 0.3), copper and silver halides, and wide-gap ionic crystals, though there it stays too narrow. Narrower gaps were too wide, and transition-metal oxides' by up to 3 eV. The DFT code gives the levels and the moments, and our own scripts find the band edges among them.", "caveats": ["The authors of HISS fitted its three parameters partly to the band gaps of a small set of solids, and this crystal may have been among them."]}, "notes": ["The DFT code calculated the crystal as relaxed in r²SCAN+rVV10, with no atom moved, in HISS, which has exact exchange only at middle range, on PBE: at most 36%, where two electrons are 0.8 Å apart, and none where they meet or are far apart."], "values": {"band_gap_by_HISS_in_eV": 2.68, "excess_of_the_least_direct_gap_over_the_band_gap_by_HISS_in_eV": 0.19}, "structure": {"cell": {"a": 8.332, "b": 3.948, "c": 9.774}, "sites": [["Sb", "4c", 0.1199, 0.25, 0.1331], ["S", "4c", 0.339, 0.25, 0.4531], ["Br", "4c", 0.0129, 0.25, 0.6762]], "relaxed_in": "r²SCAN+rVV10", "starting_structure": "a measured one from the Crystallography Open Database"}, "notes_on_the_results": {"notes": ["Band gap (HISS): 2.68 eV, indirect, from a point near k = (0, 0.22, 0) to a point near k = (0.25, 0, 0.33). The least direct gap is 2.87 eV, at a point near k = (0.21, 0, 0.37). r²SCAN+rVV10's own gap is 1.96 eV, and its least direct gap is 2.11 eV. Here k is in the reciprocal axes of the conventional cell."]}, "run_times": {"this_calculation": ["HISS single point with band energies (12 atoms, 32 k-points, bands at 4 k-points): 1.7 min on 16 vCPUs (Intel Xeon)."]}}